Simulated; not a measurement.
{"formula": "Na2(NH3)8P3H3", "space_group": "P2_1/m", "property": "refractive index and optical absorption", "method": {"name": "r²SCAN+rVV10 by independent particles, moved to HSE06's gap, without excitons, local fields, phonons or spin–orbit coupling", "program": "dft", "known_error": "In our tests on three crystals of molecules or rare-gas atoms the refractive index was 6 to 9% too high, partly because their relaxed cells are denser than the measured ones."}, "notes": ["Local fields, which are strong in a molecule or a molecular ion, would lower the index most along its bonds, and can halve the birefringence.", "The onsets rest on HSE06's gap, which is too narrow in such crystals, and leave out excitons, which lower a real edge and so take back much of that error, or reverse it. In our two tests, that gap lay 0.3 and 0.4 eV above the measured edge of absorption.", "Coordinates of k are in the reciprocal axes of the conventional cell.", "The remaining notes are on the crystal's structure and ground state.", "In a crystal of molecules, the gap in r²SCAN+rVV10 was typically 35 to 45% narrower than by G₀W₀ in our tests."], "values": {"refractive_index_at_long_wavelengths": 1.75, "electronic_permittivity": 3.05, "refractive_index_at_589_nm": 1.81, "refractive_index_at_589_nm_by_polarisation": {"at 18° from c": 1.71, "at 23° from a": 1.77, "along b": 1.93}, "birefringence_at_long_wavelengths": 0.17, "birefringence_at_589_nm": 0.226, "abbe_number": 16, "onset_of_direct_absorption_at_1_per_μm_eV": 3.42, "onset_above_band_gap_eV": 0.06, "onset_of_direct_absorption_at_10_per_μm_eV": 3.74, "direct_absorption_at_589_nm_per_μm": 0, "efficiency_of_an_ideal_solar_cell_0.5_μm_thick_by_direct_absorption_percent": 1.6}, "structure": {"cell": {"a": 7.223, "b": 10.07, "c": 10.408, "beta": 95.47}, "sites": [["Na", "2e", 0.1253, 0.25, 0.0024], ["Na", "2e", 0.1637, 0.25, 0.5483], ["P", "2e", 0.4853, 0.25, 0.2583], ["P", "4f", 0.333, 0.0668, 0.2026], ["N", "2e", 0.4221, 0.25, 0.7208], ["N", "2e", 0.783, 0.25, 0.9943], ["N", "2e", 0.8674, 0.25, 0.6548], ["N", "2e", 0.9847, 0.25, 0.3328], ["N", "4f", 0.1458, 0.0611, 0.8501], ["N", "4f", 0.2393, 0.0095, 0.5358], ["H", "2e", 0.3526, 0.25, 0.8012], ["H", "2e", 0.4537, 0.25, 0.3915], ["H", "2e", 0.7248, 0.25, 0.0799], ["H", "2e", 0.7625, 0.25, 0.5823], ["H", "2e", 0.844, 0.25, 0.3084], ["H", "4f", 0.0353, 0.0019, 0.8655], ["H", "4f", 0.035, 0.1704, 0.2862], ["H", "4f", 0.1577, 0.6693, 0.2902], ["H", "4f", 0.1385, 0.0747, 0.7529], ["H", "4f", 0.1469, 0.5665, 0.5373], ["H", "4f", 0.263, 0.0066, 0.8725], ["H", "4f", 0.2715, 0.6697, 0.0554], ["H", "4f", 0.2907, 0.0052, 0.4477], ["H", "4f", 0.3476, 0.513, 0.6026], ["H", "4f", 0.4441, 0.0378, 0.0995], ["H", "4f", 0.5054, 0.1679, 0.7281]], "relaxed_in": "r²SCAN+rVV10", "starting_structure": "a measured one from the Crystallography Open Database"}, "ground_state": {"method": "r²SCAN+rVV10", "program": "dft", "energy_above_hull_meV_per_atom": 0, "magnetic_order": "none"}, "notes_on_the_results": {"notes": ["Every transition is moved up by 0.66 eV, which makes the least direct gap 3.40 eV, as in HSE06. The band gap in HSE06 is 3.36 eV, and without phonons nothing is absorbed between the two.", "The transition across r²SCAN+rVV10's least direct gap, at a point near k = (0.17, 0, 0.24), is weak: its Kane energy 2|p|²/m is 0.02 eV, as a mean over polarisations. The first transition at that point whose mean Kane energy is 1 eV or more lies 1.78 eV higher.", "Some polarisation reaches 1 per μm at 3.40 eV, and at 3.74 eV all of them do, a spread of 0.33 eV. The first polarisation lies along b and the last at 34° from c, 90° apart.", "Up to 10 eV, the mean ε₂, smoothed by 0.1 eV, has peaks of 1.3 at 3.9 eV, 1.9 at 4.8 eV, 3.5 at 6.9 eV and 3.3 at 8.5 eV.", "The remaining notes are on the crystal's structure and ground state.", "Its volume ends 7% smaller than in the measured structure from which it began. The calculation leaves out thermal and zero-point expansion."]}, "run_times": {"this_property": ["HSE06 single point with band energies (80 atoms, 12 k-points, bands at 8 k-points): 39 s on 32 vCPUs (Intel Xeon).", "r²SCAN+rVV10 single point with independent-particle optics (80 atoms, 24 k-points, 287 bands, k·p interpolation between the k-points): 88 s on 16 vCPUs (Intel Xeon).", "r²SCAN+rVV10 single point with independent-particle optics (80 atoms, 24 k-points, 1 k-point for the optics, 110 empty bands): 25 s on 16 vCPUs (AMD EPYC).", "Together these used 51 vCPU-minutes."]}}